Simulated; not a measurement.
{"formula": "Cu2V3(P5TeO20)(PO4)", "space_group": "P1", "property": "relaxed structure and formation energy", "method": {"name": "r²SCAN+U (U = 1 eV on V)", "program": "dft", "known_error": "On oxides and halides with a U in our tests, it missed measured formation enthalpies by 0.03 eV per atom and volumes by 1% on average. Its competing phases and elements may have used any of our builds. Put on one zero, their energies agreed within 0.13 meV per atom in nine of ten, but about one magnetic run in fifty ended in another state."}, "notes": ["A learned potential took the relaxation's first steps, and DFT finished it. No distortion of lower symmetry was looked for, except any that an order of spins or orbitals brings, so the crystal may be unstable against one.", "The values with spin–orbit coupling rest on a further run, with no atom moved and the spins started along c. All the others leave it out.", "The hull is built from a list of measured and predicted phases of these elements, in the same method. Most of those were relaxed by a learned potential and then loosely by DFT, which in a few left the potential's cell as it was.", "The energies of the metals with a U, and of O₂, F₂ and Cl₂, each have a shift that is fitted to measured formation enthalpies.", "A label such as Cu1 counts that element's sites, in the structure's order.", "r²SCAN binds monovalent Cu in oxides too weakly against divalent Cu and the metal, by about 0.1 eV for each Cu atom in our test against measurement. So it makes Cu₂O unstable against CuO and Cu, though the real one is stable.", "r²SCAN+U can choose the wrong magnetic order, or give one to a crystal that really has none.", "With a U, an order of the d orbitals can distort a crystal far more than it really does."], "caution": "Some of these results are doubtful; see the notes after them.", "structure": {"cell": {"a": 8.363, "b": 8.368, "c": 8.422, "alpha": 117.81, "beta": 118.77, "gamma": 91.29}, "sites": [["Cu", "1a", 0, 0, 0], ["Cu", "1a", 0.4949, 0.4356, 0.9914], ["V", "1a", 0.139, 0.7688, 0.6829], ["V", "1a", 0.3401, 0.5864, 0.2589], ["V", "1a", 0.8407, 0.0876, 0.2868], ["P", "1a", 0.0643, 0.1746, 0.7818], ["P", "1a", 0.2405, 0.3923, 0.5032], ["P", "1a", 0.408, 0.9152, 0.1807], ["P", "1a", 0.5502, 0.9416, 0.7701], ["P", "1a", 0.7379, 0.4824, 0.4593], ["P", "1a", 0.9403, 0.6651, 0.1973], ["O", "1a", 0.0136, 0.644, 0.3895], ["O", "1a", 0.0853, 0.6255, 0.1343], ["O", "1a", 0.088, 0.1938, 0.3412], ["O", "1a", 0.1213, 0.9967, 0.6958], ["O", "1a", 0.1892, 0.5327, 0.6528], ["O", "1a", 0.2197, 0.9088, 0.9981], ["O", "1a", 0.2503, 0.351, 0.9591], ["O", "1a", 0.2929, 0.4503, 0.3866], ["O", "1a", 0.3947, 0.8543, 0.7784], ["O", "1a", 0.4021, 0.7193, 0.1428], ["O", "1a", 0.41, 0.0521, 0.3868], ["O", "1a", 0.4235, 0.3707, 0.6798], ["O", "1a", 0.5209, 0.8126, 0.5523], ["O", "1a", 0.5377, 0.1383, 0.8002], ["O", "1a", 0.5756, 0.5135, 0.2913], ["O", "1a", 0.5836, 0.9988, 0.202], ["O", "1a", 0.6582, 0.4338, 0.5679], ["O", "1a", 0.7404, 0.504, 0.0153], ["O", "1a", 0.7471, 0.9708, 0.9605], ["O", "1a", 0.7969, 0.3287, 0.3336], ["O", "1a", 0.9015, 0.6755, 0.6392], ["O", "1a", 0.9086, 0.8535, 0.2394], ["O", "1a", 0.9339, 0.1985, 0.5971], ["O", "1a", 0.9599, 0.1579, 0.8838], ["Te", "1a", 0.6317, 0.2648, 0.6778]], "relaxed_in": "r²SCAN+U (U = 1 eV on V)", "before_relaxation": {"source": "a calculated one from the Materials Project", "space_group": "R3", "cell": {"a": 8.712, "c": 21.413}, "sites": [["Cu", "3a", 0, 0, 0], ["Cu", "3a", 0, 0, 0.4969], ["V", "3a", 0, 0, 0.1401], ["V", "3a", 0, 0, 0.3536], ["V", "3a", 0, 0, 0.6398], ["P", "9b", 0.0014, 0.7017, 0.7445], ["P", "9b", 0.0085, 0.2906, 0.2486], ["O", "9b", 0.0069, 0.1952, 0.188], ["O", "9b", 0.0095, 0.8137, 0.688], ["O", "9b", 0.0106, 0.1919, 0.3075], ["O", "9b", 0.0118, 0.8319, 0.4123], ["O", "9b", 0.0257, 0.1978, 0.9225], ["O", "9b", 0.1268, 0.6763, 0.4737], ["O", "9b", 0.1707, 0.6845, 0.7436], ["O", "9b", 0.1749, 0.4799, 0.2456], ["Te", "3a", 0, 0, 0.8534]]}}, "values": {"formation_energy_eV_per_atom": -2.184, "energy_above_hull_meV_per_atom": 41, "band_gap_eV": 0.09, "gap_is_direct": false, "least_direct_gap_eV": 0.13, "density_g_per_cm3": 3.75, "volume_Å3_per_atom": 12.03, "magnetic_order": "ferrimagnetic", "kind_of_order_is_decided_in_this_method": true, "net_moment_μB_per_formula_unit": 3.0, "formation_energy_with_spin_orbit_eV_per_atom": -2.183, "band_gap_with_spin_orbit_eV": 0.09, "dimensions_of_bonding": 3, "is_polar": true, "nearest_neighbours_Å": {"P–O": 1.5, "V–O": 1.83, "Cu–O": 1.93, "O–Te": 1.98}, "neighbours": {"Cu1": "5 O (4 at 1.93 to 2.23 and 1 at 2.66 Å) [3 more O at 3.15 to 3.23 Å]", "Cu2": "6 O at 2.00 to 2.47 Å", "V1": "6 O at 1.83 to 2.05 Å [VO₆ octahedron, uneven bonds, angles 80 to 103°]", "V2 and V3": "6 O at 1.91 to 2.12 Å [VO₆ octahedron, uneven bonds, angles 74 to 109°]", "P1, P2, P3, P4, P5 and P6": "4 O at 1.50 to 1.63 Å", "O1, O2, O4, O5, O8, O9, O13, O16, O20, O22 and O23": "1 P at 1.50 to 1.53 Å and 1 V at 1.83 to 2.03 Å (P–O–V 129 to 174°)", "O3, O6, O7 and O15": "1 P at 1.54 to 1.56 Å, 1 V at 1.97 to 2.07 Å and 1 Cu at 2.00 to 2.23 Å", "O10 and O21": "1 P at 1.51 to 1.55 Å, 1 V at 1.91 to 1.98 Å (P–O–V 130 to 133°) and 1 Cu at 2.47 to 2.66 Å", "O11 and O17": "1 P at 1.54 to 1.56 Å and 1 Te at 2.00 to 2.08 Å (P–O–Te 129 to 148°)", "O12 and O14": "1 P at 1.56 to 1.63 Å, 1 Te at 1.98 to 2.14 Å and 1 Cu at 2.16 to 2.40 Å", "O18": "1 P at 1.57 Å, 1 Cu at 2.01 Å and 1 Te at 2.24 Å", "O19": "1 P at 1.56 Å, 1 Cu at 1.97 Å and 1 V at 2.12 Å", "O24": "1 P at 1.53 Å and 1 Cu at 1.93 Å (P–O–Cu 122°)", "Te": "5 O at 1.98 to 2.24 Å"}, "shortest_distances_of_other_pairs_Å": {"Cu–V": 2.93}, "lowest_mixture_of_other_formulas": [{"formula": "CuV2(P2O7)2", "space_group": "P2_1/c", "share_of_atoms": 0.583, "formation_energy_eV_per_atom": -2.378, "structure_is_by_analogy": true}, {"formula": "Cu(VO)2(PO4)2", "space_group": "P2_1/c", "share_of_atoms": 0.208, "formation_energy_eV_per_atom": -2.283, "structure_is_by_analogy": true}, {"formula": "P2Te4O13", "space_group": "P2_1/c", "share_of_atoms": 0.132, "formation_energy_eV_per_atom": -1.643, "structure_is_from": "the Materials Project"}, {"formula": "Cu2P2O7", "space_group": "C2/c", "share_of_atoms": 0.076, "formation_energy_eV_per_atom": -1.905, "structure_is_from": "the Materials Project"}], "energy_above_that_mixture_meV_per_atom": 41}, "notes_on_the_results": {"notes": ["The crystal's relaxation moved far from the starting structure.", "The crystal's relaxation began in space group R3 with 36 atoms in the primitive cell, and didn't keep that symmetry.", "Through its 5 O, Cu1 shares edges with 2 V, and corners with 5 P. Through its 6 O, Cu2 shares faces with 1 V and 1 Te, and corners with 6 P. Through their 6 O, V1 and V3 each share an edge with 1 Cu, and corners with 6 P. Through its 6 O, V2 shares a face with 1 Cu, and corners with 6 P. Through its 4 O, P1 shares corners with 2 Cu and 3 V. Through their 4 O, P2 to P5 each share corners with 2 Cu, 3 V and 1 Te. Through its 4 O, P6 shares corners with 1 Cu, 3 V and 1 Te. Through its 5 O, Te shares a face with 1 Cu, and corners with 5 P.", "The formation energy is relative to fcc Cu, V's fitted energy, black P (measured enthalpies usually start from red P or else from white P, which lies higher), O₂'s fitted energy and trigonal Te.", "No other structure of this formula was found to lie lower.", "Occupations of the d shells' natural orbitals, out of 1 for each spin, with U = 1 eV on V: V2, majority 0.99, 0.89, 0.24, 0.22, 0.14 and minority 0.20, 0.19, 0.10, 0.08, 0.06; V1, majority 0.97, 0.33, 0.29, 0.24, 0.22 and minority 0.29, 0.28, 0.18, 0.17, 0.11; V3, majority 0.98, 0.86, 0.26, 0.20, 0.16 and minority 0.22, 0.19, 0.11, 0.08, 0.07.", "The electrons with a U may settle in several states, and this is the lowest that a search found in this cell. The orbitals with a U have less symmetry than the starting structure, and the atoms were free to follow.", "The band gap is indirect, from the zone-boundary point k = (0.5, −0.5, 0) to Γ. Both edges of the gap belong to the majority spin. The least direct gap within one spin lies at Γ. Here k is in the reciprocal axes of the conventional cell.", "Spin–orbit coupling changes the gap by at most a third, and on average narrows the direct gaps by under a third of the least one, so the bands are taken not to be inverted by it. Its band edges weren't searched for again with spin–orbit coupling, so its gap with that may be too wide.", "The crystal has moments on Cu, which has no U, and in our tests on such compounds so narrow a gap in r²SCAN+U was typically a seventh of HSE06's."]}, "run_times": {"relaxation_and_ground_state": ["The learned potential PET-OMat, first guess at the structure, which DFT may not use (36 atoms): 13 s on 4 vCPUs (AMD EPYC).", "r²SCAN+U single point, 72 runs (spin-polarised): from 63 s (36 atoms, 3×3×3 k-mesh) to 22 min (72 atoms, 24 k-points, light settings) on 16 vCPUs, summing to 5.1 h.", "r²SCAN+U single point, 5 runs (72 atoms, spin-polarised): from 5.5 min (24 k-points, light settings) to 49 min (72 k-points) on 32 vCPUs, summing to 90 min.", "r²SCAN+U search for the lowest filling of the orbitals, 3 runs (36 atoms, spin-polarised, light settings): from 64 s (8 k-points) to 14 min (9 k-points) on 4 vCPUs (AMD EPYC), summing to 25 min.", "r²SCAN+U single point, 24 runs: from 23 s (36 atoms, 48 k-points, light settings) to 6.3 min (72 atoms, 108 k-points, spin-polarised) on 16 vCPUs, summing to 37 min.", "r²SCAN+U relaxation, 6 runs (spin-polarised): from 3.5 min (36 atoms, 5×5×5 k-mesh, 2 steps) to 40 min (72 atoms, 60 k-points, 42 steps) on 16 vCPUs (AMD EPYC), summing to 1.9 h.", "r²SCAN+U single point, with its SCF unconverged (72 atoms, 24 k-points, spin-polarised, light settings): 10 min on 16 vCPUs (AMD EPYC).", "r²SCAN+U single point, with its SCF unconverged (72 atoms, 72 k-points, spin-polarised): 23 min on 32 vCPUs (AMD EPYC).", "r²SCAN+U single point with band energies, 3 runs (36 atoms, spin-polarised): from 52 s (4×4×4 k-mesh, bands at 19 k-points) to 6.6 min (6×6×6 k-mesh, bands at 260 k-points) on 16 vCPUs (AMD EPYC), summing to 10 min.", "r²SCAN+U+SOC single point with band energies (36 atoms, 4×4×4 k-mesh, bands at 19 k-points): 3.8 min on 16 vCPUs (AMD EPYC).", "Together these used 190 vCPU-hours."]}}